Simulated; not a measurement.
{"formula": "CsTiBr3", "space_group": "C2/m", "property": "orbital make-up of the electronic states", "method": {"name": "r²SCAN+U+rVV10 (U = 1.4 eV on Ti), with Löwdin's projections of the states", "program": "our DFT code", "known_error": "In our tests on eleven compounds of Cr to Ni, VASP's U, which acts on other orbitals than our DFT code's, gave the d states 1 to 9 points more of the valence edge, in one made the lowest empty state another band's, and moved the d states' centre up by up to 0.4 eV and the anion's p down by up to 0.6 in the five where those were compared, while another choice of orbitals often changes a share by 10 to 60% of itself."}, "notes": ["Our DFT code projects the states on free atoms' orbitals, made orthogonal by Löwdin's method, and our own script averages over energy, so counts and shares are approximate.", "A shell's centre is the mean energy of the middle 80% of its filled states, over all its element's atoms, and its marks are the means around their 10% and 90% points. Its count includes its share of the bonds, so a formally empty shell has one too.", "Energies are from the valence-band top, and states are counted down to −17 eV. A shell may have gaps between its marks, so its centre is a mean and needn't be a level. Weight in a distant band can pull a mark far out, and the centre too.", "The U lowers the filled states of the shell that it acts on and raises the empty ones, so these figures depend on its size.", "The shares of the highest filled and the lowest empty state are means over any states that are degenerate with them. Those within 0.3 eV can differ, since a flatter band nearby can outweigh that state.", "The rest of the states lies in shells that aren't named, such as most elements' outer s, or in no orbital, as between the atoms. Most metals' empty p shells aren't projected on, so their neighbours' counts and shares take in part of that weight.", "The empty d shell of Cs isn't projected on, so the other atoms' shares take in part of that weight.", "These states are calculated without spin–orbit coupling, which would split Br 4p and Cs 5p.", "The remaining notes are on the crystal's structure and ground state.", "The crystal's structure is within 0.1 Å of space group P6_3/mmc.", "In our tests on five chlorides and bromides, the gap in r²SCAN with a U was up to 1.5 eV too narrow.", "r²SCAN+U+rVV10 can choose the wrong magnetic order, or give one to a crystal that really has none.", "With a U, an order of the d orbitals can distort a crystal far more than it really does."], "caution": "The crystal's structure or ground state is in some doubt; see the notes after the results.", "structure": {"cell": {"a": 13.143, "b": 7.563, "c": 6.491, "beta": 90.43}, "sites": [["Cs", "4i", 0.3331, 0, 0.2499], ["Ti", "2a", 0, 0, 0], ["Ti", "2c", 0, 0, 0.5], ["Br", "4i", 0.165, 0, 0.7528], ["Br", "8j", 0.0818, 0.2482, 0.2539]], "relaxed_in": "r²SCAN+U+rVV10 (U = 1.4 eV on Ti)", "starting_structure": "a measured one from the Crystallography Open Database"}, "values": {"filled_shells": {"Cs 5p": {"electrons_per_atom": 6.0, "centre_eV": -8.84, "lower_mark_eV": -8.9, "upper_mark_eV": -8.8}, "Ti 3d": {"electrons_per_atom": 2.7, "centre_eV": -1.4, "lower_mark_eV": -5.0, "upper_mark_eV": -0.1}, "Br 4p": {"electrons_per_atom": 5.6, "centre_eV": -3.66, "lower_mark_eV": -4.8, "upper_mark_eV": -2.7}}, "shares_within_0.3_eV_of_the_valence_band_top_percent": {"Ti 3d": 87, "Br 4p": 12, "the rest": 2}, "shares_within_0.3_eV_of_the_conduction_band_bottom_percent": {"Ti 3d": 91, "Br 4p": 5, "the rest": 4}, "shares_of_the_highest_filled_state_percent": {"Ti 3d": 84, "Br 4p": 15, "the rest": 1}, "shares_of_the_lowest_empty_state_percent": {"Ti 3d": 91, "Br 4p": 5, "the rest": 4}}, "ground_state": {"method": "r²SCAN+U+rVV10", "program": "our DFT code", "energy_above_hull_meV_per_atom": 0, "magnetic_order": "antiferromagnetic", "kind_of_order_is_decided_in_this_method": false}, "notes_on_the_results": {"notes": ["The highest energy at which Cs 5p holds most of the states is −8.73 eV, and the next band begins 2.95 eV above that.", "The remaining notes are on the crystal's structure and ground state.", "The crystal's relaxation began in space group P6_3/mmc with 10 atoms in the primitive cell, and didn't keep that symmetry.", "The magnetic order is undecided, since the lowest states are too close to rank with confidence.", "The gap depends on the order: in r²SCAN+U+rVV10 and on the same k-points, another state, with a net moment of 2.0 μB per formula unit, has a gap that is 0.12 eV narrower.", "The electrons with a U may settle in several states, and this is the lowest that a search found in this cell."]}, "run_times": {"this_property": ["Our DFT code, r²SCAN+U+rVV10 single point with density of states (20 atoms, 48 k-points, 360-point k-mesh for the density of states, spin-polarised): 2.0 min on 16 vCPUs (AMD EPYC)."]}}